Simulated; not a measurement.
{"formula": "Ba3SrYb2Re2O12", "space_group": "Cm", "property": "magnetic ground state among collinear orders", "method": {"name": "r²SCAN", "program": "dft", "known_error": "On compounds of Ce, Yb and the actinides in our tests, it told rightly whether a magnet has a net moment or is an antiferromagnet in 29 of 41, and gave moments to 30 of 43 that have no magnetic order. Its competing phases and elements may have used any of our builds. Put on one zero, their energies agreed within 0.13 meV per atom in nine of ten, but about one magnetic run in fifty ended in another state."}, "notes": ["The moments are spins alone, and a site's is that within a sphere whose radius is about 0.4 of its atom's shortest bond. That holds only a third to three quarters of a 4d or 5d ion's spin.", "A label such as Yb1 counts that element's sites, in the structure's order.", "The values with spin–orbit coupling rest on a further run, with no atom moved and the spins started along c. All the others leave it out.", "The polarisation is averaged over about 0.1 eV.", "r²SCAN binds trivalent Yb too weakly, by about 0.6 eV for each Yb atom beyond its usual error, and divalent YbCl₂ by 0.4, in our tests against measurement. It also puts Yb's filled 4f levels too high, which narrows the gap of a compound of divalent Yb or closes it.", "The magnetic orders were compared without spin–orbit coupling, which is strong on Re, and can change which is lowest.", "r²SCAN can give a metal moments that are too large, or that the real one lacks, and can choose the wrong order."], "caution": "Some of these results are doubtful; see the notes after them.", "structure": {"cell": {"a": 10.173, "b": 5.876, "c": 10.17, "beta": 109.35}, "sites": [["Ba", "2a", 0, 0, 0], ["Ba", "2a", 0.2498, 0, 0.7468], ["Ba", "2a", 0.4998, 0, 0.4973], ["Sr", "2a", 0.7486, 0, 0.2493], ["Yb", "2a", 0.1246, 0, 0.3723], ["Yb", "2a", 0.6253, 0, 0.8747], ["Re", "2a", 0.3757, 0, 0.1244], ["Re", "2a", 0.8745, 0, 0.6222], ["O", "2a", 0.2727, 0, 0.2546], ["O", "2a", 0.4782, 0, 0.9937], ["O", "2a", 0.7681, 0, 0.7506], ["O", "2a", 0.9749, 0, 0.4877], ["O", "4b", 0.0021, 0.2678, 0.2339], ["O", "4b", 0.2518, 0.2382, 0.0182], ["O", "4b", 0.253, 0.2652, 0.5107], ["O", "4b", 0.4981, 0.2664, 0.7334]], "relaxed_in": "r²SCAN", "starting_structure": "a calculated one from the Alexandria database"}, "values": {"magnetic_order": "ferrimagnetic", "kind_of_order_is_decided_in_this_method": false, "net_moment_μB_per_formula_unit": 2.0, "magnetisation_T": 0.081, "site_moments_μB": {"Yb1": -0.66, "Yb2": -0.64, "Re1": 0.76, "Re2": 0.77, "O3": 0.03}, "spin_polarisation_at_fermi_level_percent": 100, "whole_band_gap_of_the_insulating_spin_eV": 1.7, "with_spin_orbit": {"sizes_of_spin_moments_μB": {"Yb": 0.57, "Re": 0.74}, "net_spin_moment_μB_per_formula_unit": 2.08}, "without_it_on_the_same_k_points": {"sizes_of_spin_moments_μB": {"Yb": 0.65, "Re": 0.77}, "net_spin_moment_μB_per_formula_unit": 2.0}, "list_of_orders": [{"order": "the ground state's order (spins opposed in none of the Re1–Re2 pairs at 5.86 Å and all of the Re1–Yb1 pairs at 4.14 Å)", "energy_meV_per_magnetic_atom": 0}, {"order": "spins opposed in 2/3 of the Re1–Re2 pairs at 5.86 Å and 2/3 of the Re1–Yb1 pairs at 4.14 Å", "energy_meV_per_magnetic_atom": 13.7}, {"order": "spins opposed in 1/3 of the Re1–Re2 pairs at 5.86 Å and 2/3 of the Re1–Yb1 pairs at 4.14 Å", "energy_meV_per_magnetic_atom": 16.3}, {"order": "spins opposed in all of the Re1–Re2 pairs at 5.86 Å and none of the Re1–Yb1 pairs at 4.14 Å", "energy_meV_per_magnetic_atom": 17.5}]}, "ground_state": {"method": "r²SCAN", "program": "dft", "energy_above_hull_meV_per_atom": 8}, "notes_on_the_results": {"notes": ["By their coarse meshes of k-points, the list's energies can be several meV off.", "The crystal's relaxation began in space group R3m with 20 atoms in the primitive cell, and didn't keep that symmetry.", "The magnetic order is undecided, since the lowest states are too close to rank with confidence. One of them has opposed spins and no net moment, and the values are for another. Spins are opposed in all of the Re1–Yb1 pairs at 4.14 Å and in all of the Re1–Yb2 pairs at 4.15 Å.", "This is the lowest state found from 46 collinear starts. The list's distances and energies, per Yb or Re atom, are from rougher runs with fewer k-points, on one structure close to the final one. Some spins of a parallel start turned over by themselves, so there is no relaxed parallel state to compare with. The list leaves out further states, from +19.8 up.", "The starting structure's symmetry leaves electrons in a partly filled degenerate level, so strains that split it were tried too, and led to this state.", "The state that parallel spins led to gains 6.2 meV per Yb or Re atom on leaving the crystal's symmetry, under which the electrons share a degenerate level's orbitals equally. That comes from filling some of those orbitals rather than others, together with the distortion, and mostly from the filling if the atoms hardly move.", "It is a half-metal, with its gap in the minority spin.", "With an open 4f shell on Yb, the crystal may really have a gap: in our tests r²SCAN left none in NaYbS₂, to which HSE06 gave 2.2 eV."]}}